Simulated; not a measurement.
{"formula": "SrNiRh2Ga4", "space_group": "R-3m", "property": "Bader charges", "method": {"name": "r²SCAN, with Bader's analysis of the density", "program": "our DFT code", "known_error": "In our tests on over 100 crystals, our DFT code's and VASP's mean charges of an element differed by 0.01 e in the median, and by about 0.3 e at most, in perchlorates, where our DFT code's match a calculation with all the electrons."}, "notes": ["Sites are numbered by element in the order of the structure's list, and are given only where an element's atoms differ by 0.05 e or more.", "A Bader charge is not an oxidation state: in a salt it's usually smaller, and in an alloy it also counts how the atoms share the space.", "Our own script averages the atoms' charges, and gives any maximum of the density on a bond between two like atoms of a non-metal or metalloid to those atoms.", "Electrons between the atoms, as in an electride, count as an atom's unless the density has a maximum there."], "values": {"mean_charges_e": {"Sr": 1.35, "Ni": -0.15, "Rh": -0.98, "Ga": 0.19}, "charges_of_unlike_sites_e": {"Ga1": 0.51, "Ga2": -0.12}, "mean_basin_volumes_Å3": {"Sr": 20.4, "Ni": 11.8, "Rh": 20.7, "Ga": 16.5}}, "structure": {"cell": {"a": 4.175, "c": 27.731}, "sites": [["Sr", "3a", 0, 0, 0], ["Ni", "3b", 0, 0, 0.5], ["Rh", "6c", 0, 0, 0.2259], ["Ga", "6c", 0, 0, 0.1347], ["Ga", "6c", 0, 0, 0.4096]], "relaxed_in": "r²SCAN", "starting_structure": "a calculated one from the Alexandria database"}, "ground_state": {"method": "r²SCAN", "program": "our DFT code", "energy_above_hull_meV_per_atom": 72, "magnetic_order": "none"}, "run_times": {"this_property": ["Our DFT code, r²SCAN single point with Bader charges (8 atoms, 722 k-points): 29 s on 4 vCPUs (AMD EPYC)."]}}